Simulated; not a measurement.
{"formula": "Cu2HgIn2S5", "space_group": "Cm", "property": "surface energy and work function", "of": {"face": "(2 0 -1)", "terminations": ["half a plane of Cu, with S at 0.76 Å and Cu at 1.00 Å beneath it as cut", "half a plane of Cu, with S at 0.10 Å beneath it as cut"]}, "method": {"name": "r²SCAN on a slab", "program": "dft", "known_error": "In our r²SCAN tests, work functions were 0.2 eV too low on average and up to 0.7 (37 faces of 16 crystals), and five elements' mean surface energies within 21% of measurement; compounds' are untested."}, "notes": ["The surface stress is rough: in our test on one face of a metal, it went from 0.8 to 1.9 N/m with the mesh and the thickness.", "The cut leaves half of one plane on each side, and a face that ends in a whole plane can have very different values.", "The cut breaks 9.7 Cu–S (2.29 to 2.32 Å) and 2.4 Hg–S (2.66 Å) bonds per nm², for the two new faces together.", "The slab's two sides differ, so its energy and stress are their means, and any pair of numbers is in the order of the terminations.", "The slab is bare and stoichiometric. A learned potential (PET-OMat) chose its cut and starting positions, from which r²SCAN relaxed it, with its middle held. A reconstruction may have been missed, and no other thickness was tried.", "The values leave out spin–orbit coupling.", "The remaining notes are on the crystal's structure and ground state.", "r²SCAN puts Cu's and Ag's filled d levels too high, so such a compound's gap is typically 0.6 to 1.1 eV too narrow, and can close."], "caution": "Some of these results are doubtful; see the notes after them.", "structure": {"cell": {"a": 20.693, "b": 3.966, "c": 5.594, "beta": 105.4}, "sites": [["Cu", "2a", 0, 0, 0], ["Cu", "2a", 0.1904, 0, 0.1943], ["Hg", "2a", 0.4031, 0, 0.4162], ["In", "2a", 0.5949, 0, 0.6054], ["In", "2a", 0.7924, 0, 0.8068], ["S", "2a", 0.0946, 0, 0.3321], ["S", "2a", 0.2857, 0, 0.526], ["S", "2a", 0.4997, 0, 0.7936], ["S", "2a", 0.6939, 0, 0.9818], ["S", "2a", 0.9012, 0, 0.1216]], "relaxed_in": "r²SCAN", "starting_structure": "a calculated one, made by putting other elements into a structure from the Materials Project or the Crystallography Open Database and relaxing it with the learned potential PET-OMat", "slab": {"atoms": 60, "thickness_A": 16.1, "surface_cell": {"a": 7.93, "b": 10.56, "gamma": 79.2}}}, "values": {"mean_surface_energy_J_per_m2": 0.44, "work_function_eV": null, "mean_tensile_surface_stress_averaged_over_directions_N_per_m": -0.3, "outer_atoms_move_out_from_slab_middle_A": [{"Cu": -0.83}, {"Cu": -1.05}]}, "ground_state": {"method": "r²SCAN", "program": "dft", "energy_above_hull_meV_per_atom": 13, "magnetic_order": "none"}, "notes_on_the_results": {"notes": ["The crystal has next to no gap, but the slab has one of 0.32 eV, and its Fermi level is taken at the middle of that. So its levels are unreliable, and aren't given as values.", "Relaxing moves Hg atoms by up to 1.3 Å, so the values are of a face that has rearranged, and may no longer end as it was cut."]}, "run_times": {"this_property": ["The learned potential PET-OMat, first guess at the structure, which DFT may not use (10 atoms): 10 s on 4 vCPUs (AMD EPYC).", "The learned potential PET-OMat, screening and relaxations of candidate slabs, 3 runs (at most 112 atoms): from 41 s (1 face) to 5.9 min (14 faces) on 16 vCPUs, summing to 8.0 min.", "r²SCAN relaxation in a fixed cell, 5 runs (cell with vacuum): from 43 s (20 atoms, 70 k-points, 5 steps) to 17 min (60 atoms, 20 k-points, 29 steps) on 16 vCPUs (AMD EPYC), summing to 28 min.", "r²SCAN single point, 9 runs: from 46 s (10 atoms, 980 k-points) to 4.1 min (60 atoms, 42 k-points, cell with vacuum) on 16 vCPUs (AMD EPYC), summing to 20 min.", "r²SCAN single point with band energies (60 atoms, 42 k-points, bands at 17 k-points, cell with vacuum): 5.3 min on 16 vCPUs (AMD EPYC).", "Together these used 16 vCPU-hours.", "These runs were for 5 cuts of its faces together."]}}